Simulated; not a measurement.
{"formula": "CeMnAsO", "space_group": "P4/nmm", "property": "a calculation that gave no result", "of": {"calculation": "a slab", "settings": {"faces": 3, "most_electrons": 3000, "hybrid_electrons": 1200, "states": true, "thickness": 12, "hybrid": true}, "face": "(0 0 1)"}, "method": {"name": "a slab, for the crystal as relaxed in r²SCAN", "program": "dft"}, "notes": ["The remaining notes are on the crystal's structure and ground state.", "r²SCAN leaves the 4f electron of trivalent Ce at the Fermi level, which can make an insulator a metal. A partly filled 4f shell has several states in r²SCAN, and a calculation can end in one that is up to 0.1 eV per atom above the lowest.", "Beside the open 4f shell of trivalent Ce, Eu or Yb, the gap in r²SCAN usually opens at the 4f levels, and was 4 to 8 times too narrow in our tests on five oxides.", "r²SCAN can choose the wrong magnetic order, or give one to a crystal that really has none."], "caution": "Some of these results are doubtful; see the notes after them.", "structure": {"origin_choice": 2, "cell": {"a": 4.082, "c": 8.903}, "sites": [["Ce", "2c", 0.25, 0.25, 0.3672], ["Mn", "2a", 0.75, 0.25, 0], ["As", "2c", 0.25, 0.25, 0.8307], ["O", "2b", 0.75, 0.25, 0.5]], "relaxed_in": "r²SCAN", "starting_structure": "a calculated one from the Materials Project"}, "ground_state": {"method": "r²SCAN", "program": "dft", "energy_above_hull_meV_per_atom": 0, "magnetic_order": "antiferromagnetic"}, "notes_on_the_results": {"notes": ["Those differ slightly, which adds to the error of any difference between the runs, and can by itself fail a check.", "The slab of (0 0 1) gave no values. A run needed more time or memory than it was given.", "The remaining notes are on the crystal's structure and ground state.", "In its magnetic order, a distortion shifts atoms by up to 0.02 Å, which is averaged out in the structure that is given."]}, "run_times": {"this_calculation": ["The learned potential PET-OMat, first guess at the structure, which DFT may not use (8 atoms): 10 s on 4 vCPUs (Intel Xeon).", "The learned potential PET-OMat, screening and relaxations of candidate slabs, 4 runs (at most 96 atoms): from 47 s (1 face) to 1.7 min (12 faces) on 16 vCPUs, summing to 4.4 min.", "r²SCAN single point, with its SCF unconverged, 2 runs (spin-polarised, cell with vacuum): 49 min (48 atoms, 25 k-points) and 1.9 h (40 atoms, 56 k-points) on 16 vCPUs (Intel Xeon).", "r²SCAN single point, unfinished (48 atoms, 25 k-points, spin-polarised, cell with vacuum): 5.0 h on 32 vCPUs (Intel Xeon).", "r²SCAN relaxation in a fixed cell (48 atoms, 12 k-points, spin-polarised, cell with vacuum, 9 steps): 10 min on 16 vCPUs (AMD EPYC).", "r²SCAN single point (48 atoms, 14 k-points, spin-polarised, cell with vacuum): 13 min on 16 vCPUs (Intel Xeon).", "r²SCAN single point, 2 runs (spin-polarised): 3.1 min (16 atoms, 140 k-points) and 9.2 min (8 atoms, 1,512 k-points) on 16 vCPUs (Intel Xeon).", "r²SCAN single point (40 atoms, 56 k-points, spin-polarised, cell with vacuum): 3.1 h on 32 vCPUs (Intel Xeon).", "r²SCAN relaxation in a fixed cell, unfinished (80 atoms, 12 k-points, spin-polarised, cell with vacuum): 5.7 h on 16 vCPUs (Intel Xeon).", "r²SCAN relaxation in a fixed cell, with its SCF unconverged, 2 runs (40 atoms, spin-polarised, cell with vacuum): 22 min (12 k-points) and 39 min (27 k-points) on 16 vCPUs (Intel Xeon).", "r²SCAN relaxation in a fixed cell, 2 runs (40 atoms, spin-polarised, cell with vacuum): 2.9 h (27 k-points, 10 steps) and 4.0 h (12 k-points, 9 steps) on 32 vCPUs.", "r²SCAN single point with band energies, 2 runs (8 atoms, bands at 1 k-point, spin-polarised): 1.7 min (75 k-points) and 2.7 min (128 k-points) on 4 vCPUs (Intel Xeon).", "HSE06 single point with band energies (8 atoms, 75 k-points, bands at 5 k-points, spin-polarised): 5.1 min on 16 vCPUs (Intel Xeon).", "Together these used 641 vCPU-hours."]}}